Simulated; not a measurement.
{"formula": "CrCoRh", "space_group": "Cmcm", "property": "electric field gradients and quadrupole couplings", "method": {"name": "r²SCAN", "program": "dft", "known_error": "In our tests on 74 crystals, none a known magnet or with a U, 83 quadrupole couplings lay typically 10% from the measured ones, but small ones can be far off, and in four salts with nearly degenerate d orbitals Fe's Mössbauer splittings were mostly 1.6 to 3 times too large."}, "notes": ["The gradients are for atoms at rest. Vzz is the tensor's principal value of largest size. A coupling is the size of eQVzz/h, for the isotope's tabulated quadrupole moment Q (Stone, IAEA, INDC(NDS)-0833, 2021).", "The gradients are those of the magnetic state, whose order, uneven filling of the orbitals or slight distortion can give a site a gradient or an asymmetry that the structure's symmetry forbids. Where it makes a site's atoms differ, the largest is given. An NQR line leaves out the hyperfine field of that order, which would split it.", "The remaining notes are on the crystal's structure and ground state.", "r²SCAN puts the magnetic metals Cr, Fe and Co too low in energy beside many of their compounds, so one that has been made can seem unstable, most of all where that element is among its competing phases.", "r²SCAN can give a metal moments that are too large, or that the real one lacks, and can choose the wrong order.", "r²SCAN's large moments on Cr made several metals' volumes over 5% too large in our tests."], "caution": "Some of these results are doubtful; see the notes after them.", "values": {"sites": {"Cr": {"Vzz_1e21_V_per_m2": 0.79, "asymmetry": 0.94, "isotope": "53Cr", "quadrupole_coupling_size_MHz": 2.88, "highest_NQR_line_MHz": 1.64}, "Co": {"Vzz_1e21_V_per_m2": 1.46, "asymmetry": 0.32, "Vzz_axis": "along its bonds to Cr and Rh", "isotope": "59Co", "quadrupole_coupling_size_MHz": 14.8, "highest_NQR_line_MHz": 3.13}, "Rh": {"Vzz_1e21_V_per_m2": -1.93, "asymmetry": 0.62}}}, "structure": {"cell": {"a": 2.69, "b": 13.497, "c": 4.209}, "sites": [["Cr", "4c", 0, 0.0586, 0.25], ["Co", "4c", 0, 0.7266, 0.25], ["Rh", "4c", 0, 0.3881, 0.25]], "relaxed_in": "r²SCAN", "starting_structure": "a calculated one from the Alexandria database"}, "ground_state": {"method": "r²SCAN", "program": "dft", "energy_above_hull_meV_per_atom": 163, "magnetic_order": "antiferromagnetic"}, "notes_on_the_results": {"notes": ["By Löwdin's projections, Co's d orbitals hold 7.70 electrons, and dxy + dx²−y² − (dxz + dyz)/2 − dz² is +0.06, with z along the axis of Vzz. These counts move charge from anions to cations, so they compare only between sites with like neighbours, and to about 0.03 electron. A positive imbalance makes Vzz more positive, but uneven p orbitals, which aren't counted, often outweigh it.", "At Cr and Rh, a coarser mesh of k-points may change the gradient by up to a quarter, or by 0.04 × 10²¹ V/m² where it is small.", "Where the asymmetry is near 1, Vzz's sign and axis say little.", "The remaining notes are on the crystal's structure and ground state.", "In its magnetic order, a distortion shifts atoms by up to 0.04 Å, which is averaged out in the structure that is given."]}, "run_times": {"this_property": ["r²SCAN single point with electric field gradients, 2 runs (12 atoms, spin-polarised): 51 s (576 k-points) and 5.2 min (1,200 k-points) on 16 vCPUs.", "r²SCAN single point (12 atoms, 800 k-points, spin-polarised): 3.9 min on 16 vCPUs (Intel Xeon).", "Together these used 2.6 vCPU-hours."]}}